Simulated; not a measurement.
{"series": "CH2C(CH2)OH*, on the clean faces of conductors", "what_changes": "the face", "about": "These values are gathered from the members' own records, and the series may have further members that aren't given here. A pair of members is compared in the methods that have both. The methods disagree on it if two put it in opposite orders, each by more than any stated margin, and it's otherwise too close to tell if one is within that margin. Signs are counted likewise. A percentage is null where the mean size is within the margin. Agreement between methods doesn't show that they're right.", "quantities": [{"quantity": "the energy of 3 CH4(g) + H2O(g) → CH2C(CH2)OH* + 4.5 H2(g), in eV", "methods_and_checks": ["Plane-wave PAW DFT. rev-vdW-DF2 made the structures and vibrations, from starts that learned potentials proposed, and r²SCAN+rVV10, optB88-vdW and RPBE are single points on those structures. optB88-vdW is close kin to rev-vdW-DF2, so their agreement shows little, and RPBE has no dispersion, so it binds large fragments too weakly. A star marks what is adsorbed. Each fragment is alone in its cell on a clean face, where a film that grows is crowded and rough. Energies are electronic, with no zero-point energy unless they say so. Against 9 binding energies of H, O and small molecules on Ru, Rh and Ir, derived from measurements, the mean absolute error was 0.33 eV (29% of the mean size) in rev-vdW-DF2, 0.49 (43%) in r²SCAN+rVV10, 0.33 (29%) in optB88-vdW and 0.29 (25%) in RPBE. In rev-vdW-DF2, all of them were too strong. RPBE's error is mostly that of NH₃ and two alkanes, which it binds too weakly or not at all. In rev-vdW-DF2, 7 differences between them of over 0.2 eV (0.61 on average) were 25% off, and 100% had the right sign. So rev-vdW-DF2 missed our pass mark (0.2 eV and 25%, with differences under 50% off and 85% right in sign). Trends between faces are barely tested. No measured case had a halogen, a precursor or a large ligand, or was on Mo or a compound."], "members": [{"member": "Cu(111)", "rev-vdW-DF2": 3.36, "r²SCAN+rVV10": 3.47, "optB88-vdW": 3.29, "RPBE": 4.75}, {"member": "Ir(111)", "rev-vdW-DF2": 2.04, "r²SCAN+rVV10": 2.12, "optB88-vdW": 2.04, "RPBE": 3.6}, {"member": "Ni(111)", "rev-vdW-DF2": 2.57, "r²SCAN+rVV10": 2.75, "optB88-vdW": 2.67, "RPBE": 4.26}], "agreement": {"margin": 0.05, "all methods but RPBE": {"on_each_member's_sign": {"agree": 3, "disagree": 0}, "on_each_pair's_order": {"agree": 3, "disagree": 0}}, "all methods": {"on_each_member's_sign": {"agree": 3, "disagree": 0}, "on_each_pair's_order": {"agree": 3, "disagree": 0}}, "r²SCAN+rVV10 against rev-vdW-DF2": {"on_each_member's_sign": {"agree": 3, "disagree": 0}, "on_each_pair's_order": {"agree": 3, "disagree": 0}, "mean_difference": 0.123, "mean_absolute_difference_as_percent_of_the_mean_size": 4.6, "mean_absolute_difference_in_changes_between_members_as_percent_of_their_mean_size": 7.6}, "optB88-vdW against rev-vdW-DF2": {"on_each_member's_sign": {"agree": 3, "disagree": 0}, "on_each_pair's_order": {"agree": 3, "disagree": 0}, "mean_difference": 0.01, "mean_absolute_difference_as_percent_of_the_mean_size": 2.1, "mean_absolute_difference_in_changes_between_members_as_percent_of_their_mean_size": 12.9}, "RPBE against rev-vdW-DF2": {"on_each_member's_sign": {"agree": 3, "disagree": 0}, "on_each_pair's_order": {"agree": 3, "disagree": 0}, "mean_difference": 1.55, "mean_absolute_difference_as_percent_of_the_mean_size": 58.2, "mean_absolute_difference_in_changes_between_members_as_percent_of_their_mean_size": 22.7}}}]}